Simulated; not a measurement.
{"material": "amorphous Hf₀.₈Y₀.₂O₁.₃₈N₀.₃₅ on 4H-SiC", "family": "amorphous insulators on GaN and silicon carbide", "design": {"channel": "4H-SiC", "host": "Hf", "guest": "Y", "share": 0.2, "nitrogen": 0.2}, "what": "one periodic stack of amorphous Hf₀.₈Y₀.₂O₁.₃₈N₀.₃₅ and 4H-SiC(0001), with two interfaces", "formula": "Hf28Y7C120H24N15O56Si120", "method": "Quenched from the melt with the learned potential PET-MAD, and partly relaxed in r²SCAN with the channel's inner planes held. The barriers use this stack's line-up, HSE06 edges for the channel, and dielectric-dependent PBE0 edges for the vibrating glass. The channel is two mirrored halves, whose backs are capped with hydrogen and face each other across a gap.", "check_against_measurements": {"summary": "Barriers for holes were compared with 18 photoemission values from three groups, mostly of simple oxides on GaN. A change of insulator within one group's values was 0.63 eV off, against 1.03 eV for predicting no change, but among the metal oxides alone it was hardly better than predicting no change. Barriers for electrons failed the same check (1.6 eV off, no better than no change), and oxynitrides, the interface's own dipole and the other properties are unchecked.", "properties": {"barrier for holes": {"bar": "missed, with an error in a change of 0.63 eV, where 0.5 was allowed and predicting no change gives 1.03", "least_change_taken_as_resolved": "0.65 eV"}}, "failed": {"barrier for electrons": "an error in a change of 1.63 eV, against a bar of 0.50 and 1.60 for predicting no change"}}, "known_limit": "Against 12 measured cases on GaN and SiC, ten of this method's conduction edges were within about 0.8 eV, as often high as low. MgO's was about 3 eV too low, and that of an oxide of Al and Ti 1.5 eV too high. So a change in the barrier for electrons between insulators was no better than predicting none.", "caveats": ["By our own rule, a cell is partly crystallised if its cations' strongest Bragg peak is over half a perfect crystal's. Glassy ones have 0.15 to 0.4 of it, and some lie between.", "The hybrid's gaps of these glasses can miss those of real films by about 2 eV either way. Silica's is 9.9 eV against a measured 8.9 (Afanas'ev and Stesmans, 2000), and MgO's barriers on GaN are 2.3 eV for holes and 0.1 for electrons, against a measured 1.2 and 2.8 (Supardan and colleagues, 2019)."], "against_photoemission": "This very pair wasn't compared. In the check's HfO₂ on 4H-SiC, the insulator's conduction edge over the channel's valence edge is 0.23 eV above one group's measured value, and the barrier for holes is 0.57 eV above one group's measured value. Nitrogen moves the valence edge, and this design may miss by another amount.", "quench_ps": 13.8, "partly_crystallised": false, "strongest_bragg_peak_of_the_cations": 0.354, "barriers_ev": {"electrons": 0.865, "holes": 0.76}, "r2scan_gap_at_one_k_point_ev": 1.5, "largest_force_left_ev_angstrom": 0.084, "structure_from_learned_potential": {"lattice_angstrom": [[9.228, 5.328, 0.0], [-9.228, 5.328, 0.0], [0.0, 0.0, 44.035]], "sites_fractional": [["Si", 0.0023, 0.5002, 0.6226], ["Si", 0.1663, 0.832, 0.6217], ["Si", 0.0037, 0.0037, 0.6256], ["Si", 0.1703, 0.3367, 0.6213], ["Si", 0.3363, 0.6669, 0.6221], ["Si", 0.3355, 0.1676, 0.6225], ["Si", 0.5048, 0.5014, 0.624], ["Si", 0.6669, 0.832, 0.623], ["Si", 0.5008, 0.0027, 0.624], ["Si", 0.6724, 0.3349, 0.6212], ["Si", 0.8368, 0.671, 0.6212], ["Si", 0.8334, 0.1635, 0.623], ["C", 0.1687, 0.6659, 0.6082], ["C", 0.3337, 0.9994, 0.6086], ["C", 0.168, 0.1672, 0.6086], ["C", 0.3384, 0.5024, 0.6081], ["C", 0.5018, 0.8354, 0.6091], ["C", 0.5034, 0.3341, 0.6086], ["C", 0.6688, 0.6681, 0.6081], ["C", 0.8353, 0.9986, 0.6094], ["C", 0.6688, 0.166, 0.6084], ["C", 0.8379, 0.5036, 0.6079], ["C", 0.0028, 0.8378, 0.6085], ["C", 0.9992, 0.3324, 0.6086], ["Si", 0.1669, 0.6663, 0.5651], ["Si", 0.3335, 1.0, 0.5654], ["Si", 0.1664, 0.1661, 0.5655], ["Si", 0.3346, 0.5005, 0.5652], ["Si", 0.5004, 0.8339, 0.5656], ["Si", 0.5003, 0.3336, 0.5654], ["Si", 0.6667, 0.6669, 0.5652], ["Si", 0.834, 0.9996, 0.5658], ["Si", 0.6668, 0.1661, 0.5653], ["Si", 0.8342, 0.5007, 0.565], ["Si", 0.0005, 0.8349, 0.5653], ["Si", 0.9993, 0.333, 0.5653], ["C", 0.1667, 0.5, 0.551], ["C", 0.3333, 0.8333, 0.551], ["C", 0.1667, 1.0, 0.551], ["C", 0.3333, 0.3333, 0.551], ["C", 0.5, 0.6667, 0.551], ["C", 0.5, 0.1667, 0.551], ["C", 0.6667, 0.5, 0.551], ["C", 0.8333, 0.8333, 0.551], ["C", 0.6667, 1.0, 0.551], ["C", 0.8333, 0.3333, 0.551], ["C", 0.0, 0.6667, 0.551], ["C", 0.0, 0.1667, 0.551], ["Si", 0.1667, 0.5, 0.508], ["Si", 0.3333, 0.8333, 0.508], ["Si", 0.1667, 1.0, 0.508], ["Si", 0.3333, 0.3333, 0.508], ["Si", 0.5, 0.6667, 0.508], ["Si", 0.5, 0.1667, 0.508], ["Si", 0.6667, 0.5, 0.508], ["Si", 0.8333, 0.8333, 0.508], ["Si", 0.6667, 1.0, 0.508], ["Si", 0.8333, 0.3333, 0.508], ["Si", 0.0, 0.6667, 0.508], ["Si", 0.0, 0.1667, 0.508], ["C", 0.1667, 0.6667, 0.4936], ["C", 0.3333, 0.0, 0.4936], ["C", 0.1667, 0.1667, 0.4936], ["C", 0.3333, 0.5, 0.4936], ["C", 0.5, 0.8333, 0.4936], ["C", 0.5, 0.3333, 0.4936], ["C", 0.6667, 0.6667, 0.4936], ["C", 0.8333, 0.0, 0.4936], ["C", 0.6667, 0.1667, 0.4936], ["C", 0.8333, 0.5, 0.4936], ["C", 0.0, 0.8333, 0.4936], ["C", 0.0, 0.3333, 0.4936], ["Si", 0.1667, 0.6667, 0.4508], ["Si", 0.3333, 0.0, 0.4508], ["Si", 0.1667, 0.1667, 0.4508], ["Si", 0.3333, 0.5, 0.4508], ["Si", 0.5, 0.8333, 0.4508], ["Si", 0.5, 0.3333, 0.4508], ["Si", 0.6667, 0.6667, 0.4508], ["Si", 0.8333, 0.0, 0.4508], ["Si", 0.6667, 0.1667, 0.4508], ["Si", 0.8333, 0.5, 0.4508], ["Si", 0.0, 0.8333, 0.4508], ["Si", 0.0, 0.3333, 0.4508], ["C", 1.0, 0.5, 0.4366], ["C", 0.1667, 0.8333, 0.4366], ["C", 0.0, 0.0, 0.4366], ["C", 0.1667, 0.3333, 0.4366], ["C", 0.3333, 0.6667, 0.4366], ["C", 0.3333, 0.1667, 0.4366], ["C", 0.5, 0.5, 0.4366], ["C", 0.6667, 0.8333, 0.4366], ["C", 0.5, 1.0, 0.4366], ["C", 0.6667, 0.3333, 0.4366], ["C", 0.8333, 0.6667, 0.4366], ["C", 0.8333, 0.1667, 0.4366], ["Si", 1.0, 0.5, 0.3936], ["Si", 0.1667, 0.8333, 0.3936], ["Si", 0.0, 0.0, 0.3936], ["Si", 0.1667, 0.3333, 0.3936], ["Si", 0.3333, 0.6667, 0.3936], ["Si", 0.3333, 0.1667, 0.3936], ["Si", 0.5, 0.5, 0.3936], ["Si", 0.6667, 0.8333, 0.3936], ["Si", 0.5, 1.0, 0.3936], ["Si", 0.6667, 0.3333, 0.3936], ["Si", 0.8333, 0.6667, 0.3936], ["Si", 0.8333, 0.1667, 0.3936], ["C", 0.1667, 0.6667, 0.3793], ["C", 0.3333, 0.0, 0.3793], ["C", 0.1667, 0.1667, 0.3793], ["C", 0.3333, 0.5, 0.3793], ["C", 0.5, 0.8333, 0.3793], ["C", 0.5, 0.3333, 0.3793], ["C", 0.6667, 0.6667, 0.3793], ["C", 0.8333, 0.0, 0.3793], ["C", 0.6667, 0.1667, 0.3793], ["C", 0.8333, 0.5, 0.3793], ["C", 0.0, 0.8333, 0.3793], ["C", 0.0, 0.3333, 0.3793], ["H", 0.1667, 0.6667, 0.355], ["H", 0.3333, 0.0, 0.355], ["H", 0.1667, 0.1667, 0.355], ["H", 0.3333, 0.5, 0.355], ["H", 0.5, 0.8333, 0.355], ["H", 0.5, 0.3333, 0.355], ["H", 0.6667, 0.6667, 0.355], ["H", 0.8333, 0.0, 0.355], ["H", 0.6667, 0.1667, 0.355], ["H", 0.8333, 0.5, 0.355], ["H", 0.0, 0.8333, 0.355], ["H", 0.0, 0.3333, 0.355], ["Si", 0.0011, 0.5087, 0.9973], ["Si", 0.1743, 0.8402, 0.9974], ["Si", 0.9948, 0.011, 0.997], ["Si", 0.1618, 0.3358, 0.9989], ["Si", 0.3357, 0.672, 0.9993], ["Si", 0.3281, 0.1707, 0.9998], ["Si", 0.4924, 0.4951, 0.9986], ["Si", 0.6672, 0.8321, 0.0006], ["Si", 0.5039, 0.0034, 0.0018], ["Si", 0.6597, 0.3342, 0.0015], ["Si", 0.8338, 0.6686, 0.0074], ["Si", 0.8319, 0.1779, 0.0007], ["C", 0.1677, 0.6721, 0.0131], ["C", 0.3344, 0.0039, 0.0138], ["C", 0.1609, 0.1689, 0.0141], ["C", 0.3307, 0.5025, 0.0133], ["C", 0.5018, 0.8345, 0.0147], ["C", 0.4956, 0.3346, 0.0151], ["C", 0.6641, 0.6642, 0.0143], ["C", 0.8296, 0.0045, 0.0136], ["C", 0.6654, 0.1715, 0.0156], ["C", 0.8328, 0.5013, 0.0144], ["C", 0.002, 0.8403, 0.0104], ["C", 0.0003, 0.342, 0.0139], ["Si", 0.1672, 0.6674, 0.0565], ["Si", 0.3334, 0.0004, 0.0569], ["Si", 0.1652, 0.1673, 0.0568], ["Si", 0.3323, 0.4999, 0.0566], ["Si", 0.5002, 0.8334, 0.0574], ["Si", 0.4986, 0.3332, 0.0574], ["Si", 0.6653, 0.6656, 0.0579], ["Si", 0.8331, 0.0017, 0.0568], ["Si", 0.6663, 0.1671, 0.0578], ["Si", 0.8335, 0.4995, 0.0579], ["Si", 0.0017, 0.8358, 0.0569], ["Si", 0.0009, 0.3354, 0.0568], ["C", 0.1667, 0.5, 0.0713], ["C", 0.3333, 0.8333, 0.0713], ["C", 0.1667, 1.0, 0.0713], ["C", 0.3333, 0.3333, 0.0713], ["C", 0.5, 0.6667, 0.0713], ["C", 0.5, 0.1667, 0.0713], ["C", 0.6667, 0.5, 0.0713], ["C", 0.8333, 0.8333, 0.0713], ["C", 0.6667, 1.0, 0.0713], ["C", 0.8333, 0.3333, 0.0713], ["C", 0.0, 0.6667, 0.0713], ["C", 0.0, 0.1667, 0.0713], ["Si", 0.1667, 0.5, 0.1144], ["Si", 0.3333, 0.8333, 0.1144], ["Si", 0.1667, 1.0, 0.1144], ["Si", 0.3333, 0.3333, 0.1144], ["Si", 0.5, 0.6667, 0.1144], ["Si", 0.5, 0.1667, 0.1144], ["Si", 0.6667, 0.5, 0.1144], ["Si", 0.8333, 0.8333, 0.1144], ["Si", 0.6667, 1.0, 0.1144], ["Si", 0.8333, 0.3333, 0.1144], ["Si", 0.0, 0.6667, 0.1144], ["Si", 0.0, 0.1667, 0.1144], ["C", 0.1667, 0.6667, 0.1287], ["C", 0.3333, 0.0, 0.1287], ["C", 0.1667, 0.1667, 0.1287], ["C", 0.3333, 0.5, 0.1287], ["C", 0.5, 0.8333, 0.1287], ["C", 0.5, 0.3333, 0.1287], ["C", 0.6667, 0.6667, 0.1287], ["C", 0.8333, 0.0, 0.1287], ["C", 0.6667, 0.1667, 0.1287], ["C", 0.8333, 0.5, 0.1287], ["C", 0.0, 0.8333, 0.1287], ["C", 0.0, 0.3333, 0.1287], ["Si", 0.1667, 0.6667, 0.1715], ["Si", 0.3333, 0.0, 0.1715], ["Si", 0.1667, 0.1667, 0.1715], ["Si", 0.3333, 0.5, 0.1715], ["Si", 0.5, 0.8333, 0.1715], ["Si", 0.5, 0.3333, 0.1715], ["Si", 0.6667, 0.6667, 0.1715], ["Si", 0.8333, 0.0, 0.1715], ["Si", 0.6667, 0.1667, 0.1715], ["Si", 0.8333, 0.5, 0.1715], ["Si", 0.0, 0.8333, 0.1715], ["Si", 0.0, 0.3333, 0.1715], ["C", 1.0, 0.5, 0.1857], ["C", 0.1667, 0.8333, 0.1857], ["C", 0.0, 0.0, 0.1857], ["C", 0.1667, 0.3333, 0.1857], ["C", 0.3333, 0.6667, 0.1857], ["C", 0.3333, 0.1667, 0.1857], ["C", 0.5, 0.5, 0.1857], ["C", 0.6667, 0.8333, 0.1857], ["C", 0.5, 1.0, 0.1857], ["C", 0.6667, 0.3333, 0.1857], ["C", 0.8333, 0.6667, 0.1857], ["C", 0.8333, 0.1667, 0.1857], ["Si", 1.0, 0.5, 0.2287], ["Si", 0.1667, 0.8333, 0.2287], ["Si", 0.0, 0.0, 0.2287], ["Si", 0.1667, 0.3333, 0.2287], ["Si", 0.3333, 0.6667, 0.2287], ["Si", 0.3333, 0.1667, 0.2287], ["Si", 0.5, 0.5, 0.2287], ["Si", 0.6667, 0.8333, 0.2287], ["Si", 0.5, 1.0, 0.2287], ["Si", 0.6667, 0.3333, 0.2287], ["Si", 0.8333, 0.6667, 0.2287], ["Si", 0.8333, 0.1667, 0.2287], ["C", 0.1667, 0.6667, 0.243], ["C", 0.3333, 0.0, 0.243], ["C", 0.1667, 0.1667, 0.243], ["C", 0.3333, 0.5, 0.243], ["C", 0.5, 0.8333, 0.243], ["C", 0.5, 0.3333, 0.243], ["C", 0.6667, 0.6667, 0.243], ["C", 0.8333, 0.0, 0.243], ["C", 0.6667, 0.1667, 0.243], ["C", 0.8333, 0.5, 0.243], ["C", 0.0, 0.8333, 0.243], ["C", 0.0, 0.3333, 0.243], ["H", 0.1667, 0.6667, 0.2673], ["H", 0.3333, 0.0, 0.2673], ["H", 0.1667, 0.1667, 0.2673], ["H", 0.3333, 0.5, 0.2673], ["H", 0.5, 0.8333, 0.2673], ["H", 0.5, 0.3333, 0.2673], ["H", 0.6667, 0.6667, 0.2673], ["H", 0.8333, 0.0, 0.2673], ["H", 0.6667, 0.1667, 0.2673], ["H", 0.8333, 0.5, 0.2673], ["H", 0.0, 0.8333, 0.2673], ["H", 0.0, 0.3333, 0.2673], ["O", 0.9747, 0.0276, 0.9607], ["O", 0.3526, 0.2583, 0.8419], ["Hf", 0.5783, 0.5277, 0.8057], ["O", 0.327, 0.4311, 0.7125], ["N", 0.0804, 0.3123, 0.7798], ["O", 0.2525, 0.5602, 0.9046], ["Y", 0.6277, 0.1531, 0.7592], ["O", 0.8355, 0.2072, 0.9641], ["Hf", 0.6153, 0.5869, 0.9271], ["O", 0.4431, 0.987, 0.7898], ["O", 0.6023, 0.5794, 0.7198], ["N", 0.753, 0.5261, 0.9074], ["N", 0.0475, 0.233, 0.7182], ["Y", 0.8597, 0.3168, 0.6953], ["O", 0.5818, 0.7319, 0.9067], ["O", 0.2081, 0.0553, 0.7864], ["O", 0.3344, 0.668, 0.6603], ["O", 0.6232, 0.7425, 0.7924], ["N", 0.6283, 0.3093, 0.715], ["O", 0.001, 0.0386, 0.8356], ["O", 0.3451, 0.6917, 0.9619], ["O", 0.9289, 0.4762, 0.8465], ["O", 0.6604, 0.3371, 0.9648], ["Hf", 0.72, 0.7544, 0.7525], ["Hf", 0.2654, 0.4903, 0.8078], ["N", 0.7328, 0.5849, 0.7717], ["O", 0.0539, 0.7415, 0.7794], ["N", 0.7324, 0.0283, 0.9129], ["O", 0.7896, 0.1389, 0.8472], ["O", 0.566, 0.8641, 0.855], ["Hf", 0.9318, 0.1513, 0.9314], ["O", 0.1504, 0.8134, 0.6594], ["O", 0.3167, 0.6671, 0.7187], ["Hf", 0.0778, 0.4705, 0.8757], ["O", 0.1075, 0.2132, 0.9035], ["O", 0.5207, 0.0032, 0.9646], ["O", 0.778, 0.0962, 0.7862], ["Y", 0.392, 0.0623, 0.933], ["N", 0.0045, 0.0062, 0.6663], ["Hf", 0.7969, 0.9822, 0.6921], ["Y", 0.4616, 0.3575, 0.744], ["O", 0.8722, 0.7532, 0.8377], ["O", 0.8977, 0.9277, 0.7784], ["O", 0.456, 0.4526, 0.8985], ["Y", 0.9081, 0.3061, 0.8125], ["Hf", 0.5152, 0.3063, 0.8756], ["Y", 0.7571, 0.9349, 0.8221], ["Hf", 0.9455, 0.1268, 0.7575], ["O", 0.0377, 0.5024, 0.7219], ["Y", 0.2889, 0.8254, 0.757], ["O", 0.2616, 0.661, 0.8478], ["O", 0.0086, 0.5024, 0.6607], ["O", 0.6596, 0.8289, 0.6611], ["Hf", 0.1877, 0.2199, 0.6894], ["O", 0.1502, 0.3275, 0.9613], ["N", 0.073, 0.6799, 0.8913], ["N", 0.9953, 0.529, 0.9585], ["O", 0.1743, 0.3447, 0.6579], ["Hf", 0.8571, 0.5994, 0.8646], ["O", 0.6906, 0.3435, 0.6585], ["O", 0.8703, 0.622, 0.7122], ["O", 0.5282, 0.2824, 0.7866], ["O", 0.6224, 0.8221, 0.7186], ["O", 0.9342, 0.3367, 0.9071], ["Hf", 0.6307, 0.0617, 0.8757], ["O", 0.6636, 0.8061, 0.9638], ["Hf", 0.6818, 0.4984, 0.6865], ["O", 0.8349, 0.3753, 0.7725], ["O", 0.6532, 0.4646, 0.8456], ["Hf", 0.1545, 0.195, 0.8592], ["Hf", 0.4324, 0.6632, 0.8732], ["O", 0.8269, 0.1506, 0.661], ["Hf", 0.1703, 0.6613, 0.6885], ["N", 0.4785, 0.482, 0.9603], ["Hf", 0.3004, 0.3126, 0.9337], ["Hf", 0.4588, 0.1271, 0.6939], ["Hf", 0.1767, 0.6738, 0.9339], ["Hf", 0.3841, 0.1145, 0.8115], ["O", 0.4515, 0.0041, 0.7277], ["N", 0.3938, 0.4561, 0.7802], ["O", 0.2307, 0.6068, 0.777], ["Hf", 0.2494, 0.8219, 0.8676], ["O", 0.4983, 0.1247, 0.8525], ["O", 0.7753, 0.1131, 0.725], ["O", 0.3342, 0.168, 0.6598], ["O", 0.4995, 0.0167, 0.6608], ["O", 0.8433, 0.6759, 0.6592], ["Hf", 0.0374, 0.8918, 0.8064], ["Hf", 0.8034, 0.3893, 0.9318], ["O", 0.893, 0.8955, 0.7202], ["O", 0.3277, 0.1752, 0.9], ["Hf", 0.4778, 0.6422, 0.6933], ["O", 0.6121, 0.2207, 0.9052], ["N", 0.3958, 0.8736, 0.9039], ["Hf", 0.1827, 0.4464, 0.7412], ["N", 0.3174, 0.1759, 0.9619], ["N", 0.5232, 0.515, 0.6625], ["O", 0.4502, 0.5647, 0.8376], ["O", 0.2002, 0.9318, 0.8384], ["Hf", 0.9004, 0.5691, 0.7561], ["O", 0.3091, 0.1643, 0.7165], ["Hf", 0.9959, 0.8247, 0.6904], ["O", 0.1972, 0.8479, 0.9598], ["O", 0.1487, 0.8064, 0.7153], ["N", 0.1263, 0.3592, 0.8447], ["Hf", 0.5601, 0.8749, 0.9348]]}, "structure_after_r2scan": {"lattice_angstrom": [[9.228, 5.328, 0.0], [-9.228, 5.328, 0.0], [0.0, 0.0, 44.035]], "sites_fractional": [["Si", 0.0011, 0.4983, 0.6223], ["Si", 0.1653, 0.8301, 0.6217], ["Si", 0.0026, 0.0012, 0.6254], ["Si", 0.1699, 0.3353, 0.6215], ["Si", 0.3356, 0.6658, 0.6221], ["Si", 0.3347, 0.1659, 0.6225], ["Si", 0.5033, 0.5, 0.6238], ["Si", 0.6657, 0.8311, 0.6226], ["Si", 0.4999, 0.0017, 0.6237], ["Si", 0.6718, 0.3339, 0.6209], ["Si", 0.8351, 0.6687, 0.6211], ["Si", 0.8327, 0.1616, 0.6224], ["C", 0.168, 0.6647, 0.6082], ["C", 0.3324, 0.9979, 0.6085], ["C", 0.1675, 0.1661, 0.6086], ["C", 0.337, 0.5012, 0.608], ["C", 0.5007, 0.8345, 0.6089], ["C", 0.5023, 0.3326, 0.6085], ["C", 0.6678, 0.6669, 0.608], ["C", 0.8347, 0.9972, 0.6089], ["C", 0.6682, 0.1651, 0.6081], ["C", 0.8371, 0.5025, 0.6076], ["C", 0.0017, 0.8354, 0.6085], ["C", 0.9991, 0.3311, 0.6085], ["Si", 0.1668, 0.6661, 0.5652], ["Si", 0.3331, 0.9995, 0.5655], ["Si", 0.1663, 0.1658, 0.5656], ["Si", 0.3345, 0.5004, 0.5653], ["Si", 0.5001, 0.8337, 0.5656], ["Si", 0.5001, 0.3333, 0.5655], ["Si", 0.6666, 0.6666, 0.5653], ["Si", 0.8339, 0.9993, 0.5657], ["Si", 0.6666, 0.1659, 0.5653], ["Si", 0.8342, 0.5006, 0.5649], ["Si", 0.0003, 0.8344, 0.5654], ["Si", 0.9994, 0.3327, 0.5654], ["C", 0.1667, 0.5, 0.551], ["C", 0.3333, 0.8333, 0.551], ["C", 0.1667, 1.0, 0.551], ["C", 0.3333, 0.3333, 0.551], ["C", 0.5, 0.6667, 0.551], ["C", 0.5, 0.1667, 0.551], ["C", 0.6667, 0.5, 0.551], ["C", 0.8333, 0.8333, 0.551], ["C", 0.6667, 1.0, 0.551], ["C", 0.8333, 0.3333, 0.551], ["C", 0.0, 0.6667, 0.551], ["C", 0.0, 0.1667, 0.551], ["Si", 0.1667, 0.5, 0.508], ["Si", 0.3333, 0.8333, 0.508], ["Si", 0.1667, 1.0, 0.508], ["Si", 0.3333, 0.3333, 0.508], ["Si", 0.5, 0.6667, 0.508], ["Si", 0.5, 0.1667, 0.508], ["Si", 0.6667, 0.5, 0.508], ["Si", 0.8333, 0.8333, 0.508], ["Si", 0.6667, 1.0, 0.508], ["Si", 0.8333, 0.3333, 0.508], ["Si", 0.0, 0.6667, 0.508], ["Si", 0.0, 0.1667, 0.508], ["C", 0.1667, 0.6667, 0.4936], ["C", 0.3333, 0.0, 0.4936], ["C", 0.1667, 0.1667, 0.4936], ["C", 0.3333, 0.5, 0.4936], ["C", 0.5, 0.8333, 0.4936], ["C", 0.5, 0.3333, 0.4936], ["C", 0.6667, 0.6667, 0.4936], ["C", 0.8333, 0.0, 0.4936], ["C", 0.6667, 0.1667, 0.4936], ["C", 0.8333, 0.5, 0.4936], ["C", 0.0, 0.8333, 0.4936], ["C", 0.0, 0.3333, 0.4936], ["Si", 0.1667, 0.6667, 0.4508], ["Si", 0.3333, 0.0, 0.4508], ["Si", 0.1667, 0.1667, 0.4508], ["Si", 0.3333, 0.5, 0.4508], ["Si", 0.5, 0.8333, 0.4508], ["Si", 0.5, 0.3333, 0.4508], ["Si", 0.6667, 0.6667, 0.4508], ["Si", 0.8333, 0.0, 0.4508], ["Si", 0.6667, 0.1667, 0.4508], ["Si", 0.8333, 0.5, 0.4508], ["Si", 0.0, 0.8333, 0.4508], ["Si", 0.0, 0.3333, 0.4508], ["C", 1.0, 0.5, 0.4366], ["C", 0.1667, 0.8333, 0.4366], ["C", 0.0, 0.0, 0.4366], ["C", 0.1667, 0.3333, 0.4366], ["C", 0.3333, 0.6667, 0.4366], ["C", 0.3333, 0.1667, 0.4366], ["C", 0.5, 0.5, 0.4366], ["C", 0.6667, 0.8333, 0.4366], ["C", 0.5, 1.0, 0.4366], ["C", 0.6667, 0.3333, 0.4366], ["C", 0.8333, 0.6667, 0.4366], ["C", 0.8333, 0.1667, 0.4366], ["Si", 1.0, 0.5, 0.3936], ["Si", 0.1667, 0.8333, 0.3936], ["Si", 0.0, 0.0, 0.3936], ["Si", 0.1667, 0.3333, 0.3936], ["Si", 0.3333, 0.6667, 0.3936], ["Si", 0.3333, 0.1667, 0.3936], ["Si", 0.5, 0.5, 0.3936], ["Si", 0.6667, 0.8333, 0.3936], ["Si", 0.5, 1.0, 0.3936], ["Si", 0.6667, 0.3333, 0.3936], ["Si", 0.8333, 0.6667, 0.3936], ["Si", 0.8333, 0.1667, 0.3936], ["C", 0.1667, 0.6667, 0.3793], ["C", 0.3333, 0.0, 0.3793], ["C", 0.1667, 0.1667, 0.3793], ["C", 0.3333, 0.5, 0.3793], ["C", 0.5, 0.8333, 0.3793], ["C", 0.5, 0.3333, 0.3793], ["C", 0.6667, 0.6667, 0.3793], ["C", 0.8333, 0.0, 0.3793], ["C", 0.6667, 0.1667, 0.3793], ["C", 0.8333, 0.5, 0.3793], ["C", 0.0, 0.8333, 0.3793], ["C", 0.0, 0.3333, 0.3793], ["H", 0.1667, 0.6667, 0.355], ["H", 0.3333, 0.0, 0.355], ["H", 0.1667, 0.1667, 0.355], ["H", 0.3333, 0.5, 0.355], ["H", 0.5, 0.8333, 0.355], ["H", 0.5, 0.3333, 0.355], ["H", 0.6667, 0.6667, 0.355], ["H", 0.8333, 0.0, 0.355], ["H", 0.6667, 0.1667, 0.355], ["H", 0.8333, 0.5, 0.355], ["H", 0.0, 0.8333, 0.355], ["H", 0.0, 0.3333, 0.355], ["Si", 0.9995, 0.5027, 0.9972], ["Si", 0.1722, 0.8339, 0.997], ["Si", 0.9949, 0.0061, 0.9972], ["Si", 0.1618, 0.3317, 0.999], ["Si", 0.3352, 0.6679, 0.9994], ["Si", 0.3288, 0.1664, 0.9991], ["Si", 0.4911, 0.4913, 0.9983], ["Si", 0.6678, 0.8304, 0.0013], ["Si", 0.5031, 0.9997, 0.0008], ["Si", 0.6594, 0.3313, 0.0012], ["Si", 0.8325, 0.6656, 0.0073], ["Si", 0.831, 0.1727, 0.0005], ["C", 0.1665, 0.6675, 0.013], ["C", 0.3333, 0.9994, 0.0132], ["C", 0.1621, 0.1656, 0.014], ["C", 0.33, 0.4992, 0.0134], ["C", 0.5011, 0.832, 0.0147], ["C", 0.4954, 0.3313, 0.0149], ["C", 0.6631, 0.6611, 0.0145], ["C", 0.8306, 0.0022, 0.014], ["C", 0.6646, 0.1679, 0.0151], ["C", 0.8321, 0.4985, 0.0143], ["C", 0.0017, 0.8366, 0.0107], ["C", 0.9992, 0.3369, 0.0138], ["Si", 0.167, 0.6666, 0.0563], ["Si", 0.3334, 0.9996, 0.0565], ["Si", 0.1654, 0.1667, 0.0565], ["Si", 0.3322, 0.4992, 0.0565], ["Si", 0.5, 0.8332, 0.0572], ["Si", 0.4983, 0.3324, 0.0571], ["Si", 0.665, 0.6647, 0.0579], ["Si", 0.8333, 0.0015, 0.0568], ["Si", 0.6658, 0.1664, 0.0575], ["Si", 0.8332, 0.499, 0.0578], ["Si", 0.0014, 0.8349, 0.0569], ["Si", 0.0007, 0.3345, 0.0566], ["C", 0.1667, 0.5, 0.0713], ["C", 0.3333, 0.8333, 0.0713], ["C", 0.1667, 1.0, 0.0713], ["C", 0.3333, 0.3333, 0.0713], ["C", 0.5, 0.6667, 0.0713], ["C", 0.5, 0.1667, 0.0713], ["C", 0.6667, 0.5, 0.0713], ["C", 0.8333, 0.8333, 0.0713], ["C", 0.6667, 1.0, 0.0713], ["C", 0.8333, 0.3333, 0.0713], ["C", 0.0, 0.6667, 0.0713], ["C", 0.0, 0.1667, 0.0713], ["Si", 0.1667, 0.5, 0.1144], ["Si", 0.3333, 0.8333, 0.1144], ["Si", 0.1667, 1.0, 0.1144], ["Si", 0.3333, 0.3333, 0.1144], ["Si", 0.5, 0.6667, 0.1144], ["Si", 0.5, 0.1667, 0.1144], ["Si", 0.6667, 0.5, 0.1144], ["Si", 0.8333, 0.8333, 0.1144], ["Si", 0.6667, 1.0, 0.1144], ["Si", 0.8333, 0.3333, 0.1144], ["Si", 0.0, 0.6667, 0.1144], ["Si", 0.0, 0.1667, 0.1144], ["C", 0.1667, 0.6667, 0.1287], ["C", 0.3333, 0.0, 0.1287], ["C", 0.1667, 0.1667, 0.1287], ["C", 0.3333, 0.5, 0.1287], ["C", 0.5, 0.8333, 0.1287], ["C", 0.5, 0.3333, 0.1287], ["C", 0.6667, 0.6667, 0.1287], ["C", 0.8333, 0.0, 0.1287], ["C", 0.6667, 0.1667, 0.1287], ["C", 0.8333, 0.5, 0.1287], ["C", 0.0, 0.8333, 0.1287], ["C", 0.0, 0.3333, 0.1287], ["Si", 0.1667, 0.6667, 0.1715], ["Si", 0.3333, 0.0, 0.1715], ["Si", 0.1667, 0.1667, 0.1715], ["Si", 0.3333, 0.5, 0.1715], ["Si", 0.5, 0.8333, 0.1715], ["Si", 0.5, 0.3333, 0.1715], ["Si", 0.6667, 0.6667, 0.1715], ["Si", 0.8333, 0.0, 0.1715], ["Si", 0.6667, 0.1667, 0.1715], ["Si", 0.8333, 0.5, 0.1715], ["Si", 0.0, 0.8333, 0.1715], ["Si", 0.0, 0.3333, 0.1715], ["C", 1.0, 0.5, 0.1857], ["C", 0.1667, 0.8333, 0.1857], ["C", 0.0, 0.0, 0.1857], ["C", 0.1667, 0.3333, 0.1857], ["C", 0.3333, 0.6667, 0.1857], ["C", 0.3333, 0.1667, 0.1857], ["C", 0.5, 0.5, 0.1857], ["C", 0.6667, 0.8333, 0.1857], ["C", 0.5, 1.0, 0.1857], ["C", 0.6667, 0.3333, 0.1857], ["C", 0.8333, 0.6667, 0.1857], ["C", 0.8333, 0.1667, 0.1857], ["Si", 1.0, 0.5, 0.2287], ["Si", 0.1667, 0.8333, 0.2287], ["Si", 0.0, 0.0, 0.2287], ["Si", 0.1667, 0.3333, 0.2287], ["Si", 0.3333, 0.6667, 0.2287], ["Si", 0.3333, 0.1667, 0.2287], ["Si", 0.5, 0.5, 0.2287], ["Si", 0.6667, 0.8333, 0.2287], ["Si", 0.5, 1.0, 0.2287], ["Si", 0.6667, 0.3333, 0.2287], ["Si", 0.8333, 0.6667, 0.2287], ["Si", 0.8333, 0.1667, 0.2287], ["C", 0.1667, 0.6667, 0.243], ["C", 0.3333, 0.0, 0.243], ["C", 0.1667, 0.1667, 0.243], ["C", 0.3333, 0.5, 0.243], ["C", 0.5, 0.8333, 0.243], ["C", 0.5, 0.3333, 0.243], ["C", 0.6667, 0.6667, 0.243], ["C", 0.8333, 0.0, 0.243], ["C", 0.6667, 0.1667, 0.243], ["C", 0.8333, 0.5, 0.243], ["C", 0.0, 0.8333, 0.243], ["C", 0.0, 0.3333, 0.243], ["H", 0.1667, 0.6667, 0.2673], ["H", 0.3333, 0.0, 0.2673], ["H", 0.1667, 0.1667, 0.2673], ["H", 0.3333, 0.5, 0.2673], ["H", 0.5, 0.8333, 0.2673], ["H", 0.5, 0.3333, 0.2673], ["H", 0.6667, 0.6667, 0.2673], ["H", 0.8333, 0.0, 0.2673], ["H", 0.6667, 0.1667, 0.2673], ["H", 0.8333, 0.5, 0.2673], ["H", 0.0, 0.8333, 0.2673], ["H", 0.0, 0.3333, 0.2673], ["O", 0.976, 0.0174, 0.9608], ["O", 0.3436, 0.2229, 0.8398], ["Hf", 0.598, 0.5313, 0.8085], ["O", 0.3214, 0.4196, 0.7138], ["N", 0.0891, 0.2894, 0.7786], ["O", 0.2505, 0.5363, 0.9055], ["Y", 0.6252, 0.1231, 0.7589], ["O", 0.8315, 0.195, 0.9637], ["Hf", 0.6152, 0.5643, 0.9264], ["O", 0.4494, 0.9517, 0.7909], ["O", 0.5926, 0.563, 0.72], ["N", 0.7644, 0.5169, 0.9075], ["N", 0.04, 0.2219, 0.7168], ["Y", 0.8489, 0.3048, 0.6944], ["O", 0.5766, 0.7099, 0.9082], ["O", 0.2108, 0.9887, 0.7818], ["O", 0.3328, 0.6643, 0.6601], ["O", 0.6298, 0.7317, 0.7913], ["N", 0.6262, 0.2962, 0.7143], ["O", 0.0013, 0.0113, 0.8355], ["O", 0.3454, 0.6844, 0.9619], ["O", 0.9307, 0.4525, 0.8462], ["O", 0.6624, 0.3368, 0.9645], ["Hf", 0.7224, 0.7374, 0.7511], ["Hf", 0.2721, 0.4658, 0.8076], ["N", 0.7236, 0.5598, 0.7704], ["O", 0.039, 0.6977, 0.7808], ["N", 0.7303, 0.0085, 0.9125], ["O", 0.7866, 0.1216, 0.8458], ["O", 0.5727, 0.8466, 0.8553], ["Hf", 0.9264, 0.1353, 0.9313], ["O", 0.1484, 0.8096, 0.6594], ["O", 0.3083, 0.6538, 0.7184], ["Hf", 0.0792, 0.4457, 0.8755], ["O", 0.1027, 0.1988, 0.9035], ["O", 0.5161, 0.9949, 0.9636], ["O", 0.7871, 0.0765, 0.7848], ["Y", 0.3752, 0.0381, 0.932], ["N", 0.0019, 0.9998, 0.6658], ["Hf", 0.7978, 0.9767, 0.6909], ["Y", 0.4663, 0.3446, 0.7461], ["O", 0.8512, 0.7147, 0.8349], ["O", 0.9044, 0.9063, 0.7781], ["O", 0.4592, 0.4234, 0.8992], ["Y", 0.9144, 0.2873, 0.8113], ["Hf", 0.5009, 0.2725, 0.8736], ["Y", 0.7614, 0.9192, 0.8217], ["Hf", 0.95, 0.105, 0.756], ["O", 0.0279, 0.4906, 0.7211], ["Y", 0.2788, 0.8095, 0.7585], ["O", 0.2615, 0.6401, 0.8482], ["O", 0.0057, 0.4976, 0.6603], ["O", 0.6589, 0.8277, 0.6603], ["Hf", 0.1886, 0.2142, 0.689], ["O", 0.152, 0.3218, 0.9615], ["N", 0.0743, 0.6587, 0.8907], ["N", 0.9928, 0.5154, 0.9583], ["O", 0.1756, 0.3414, 0.658], ["Hf", 0.8568, 0.5739, 0.8643], ["O", 0.693, 0.3448, 0.6579], ["O", 0.8613, 0.6184, 0.7129], ["O", 0.5201, 0.233, 0.7834], ["O", 0.6241, 0.8078, 0.7183], ["O", 0.9296, 0.3174, 0.9068], ["Hf", 0.631, 0.0429, 0.8753], ["O", 0.6676, 0.8069, 0.9649], ["Hf", 0.6766, 0.4916, 0.6862], ["O", 0.8336, 0.3493, 0.7714], ["O", 0.6512, 0.4316, 0.8458], ["Hf", 0.1529, 0.1668, 0.8599], ["Hf", 0.4333, 0.6507, 0.8738], ["O", 0.8264, 0.1458, 0.6601], ["Hf", 0.1666, 0.6534, 0.6882], ["N", 0.4755, 0.4755, 0.96], ["Hf", 0.2956, 0.3015, 0.9337], ["Hf", 0.4504, 0.1134, 0.6949], ["Hf", 0.1734, 0.6541, 0.9338], ["Hf", 0.3816, 0.0778, 0.81], ["O", 0.4415, 0.9858, 0.7278], ["N", 0.4115, 0.4321, 0.7853], ["O", 0.2359, 0.5829, 0.7768], ["Hf", 0.249, 0.8016, 0.8671], ["O", 0.4832, 0.0851, 0.8524], ["O", 0.7689, 0.0996, 0.7228], ["O", 0.3323, 0.1633, 0.6598], ["O", 0.4978, 0.0147, 0.6605], ["O", 0.8388, 0.6708, 0.6591], ["Hf", 0.0307, 0.857, 0.8055], ["Hf", 0.8021, 0.3732, 0.9317], ["O", 0.8966, 0.8959, 0.7206], ["O", 0.3087, 0.1455, 0.8977], ["Hf", 0.4712, 0.6314, 0.6941], ["O", 0.6042, 0.2016, 0.9041], ["N", 0.3945, 0.852, 0.9033], ["Hf", 0.1699, 0.4296, 0.7401], ["N", 0.3197, 0.1675, 0.961], ["N", 0.5197, 0.5109, 0.6624], ["O", 0.4578, 0.5509, 0.8398], ["O", 0.1886, 0.9013, 0.8378], ["Hf", 0.8894, 0.5409, 0.7551], ["O", 0.3048, 0.1552, 0.717], ["Hf", 0.993, 0.8173, 0.6905], ["O", 0.1914, 0.8336, 0.9593], ["O", 0.1413, 0.7938, 0.7154], ["N", 0.1299, 0.3354, 0.8445], ["Hf", 0.5565, 0.8586, 0.9354]]}, "definitions": "The barrier for holes is the channel's valence edge less the insulator's, and that for electrons is the insulator's conduction edge less the channel's. By our own rule, the glass's valence edge passes over one filled level for every 20 anions, which in oxides usually puts it 0.2 to 0.7 eV under the highest, and with nitrogen can put it further. Its conduction edge passes over up to as many empty levels that are spread over fewer than ten atoms.", "run_times": ["r²SCAN and HSE06 on the channel's crystal (8 atoms): 8 s on 16 vCPUs (Intel Xeon).", "melt, quench and vibrations of the glass with PET-MAD, 6 runs (101 atoms): 1,137 to 1,659 s each on 4 vCPUs (AMD EPYC, Intel Xeon).", "r²SCAN relaxation of the glass in the DFT code, 6 runs (101 atoms): 248 to 1,466 s each on 16 vCPUs (Intel Xeon).", "levels of the glass in the DFT code, once with HSE06 and twice with dielectric-dependent PBE0, 6 runs (101 atoms): 626 to 1,851 s each on 16 vCPUs (Intel Xeon).", "melt and quench of the insulator on the channel with PET-MAD, 10 runs (274 atoms): 930 to 1,544 s each on 16 vCPUs (AMD EPYC, Intel Xeon).", "r²SCAN relaxation of the stack in the DFT code, 10 runs (370 atoms): 264 to 999 s each on 16 vCPUs (Intel Xeon)."]}